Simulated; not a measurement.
{"formula": "C9H6S2", "space_group": "P-1", "property": "electric field gradients and quadrupole couplings", "method": {"name": "r²SCAN+rVV10", "program": "dft", "known_error": "In our tests on 74 crystals, 83 quadrupole couplings of various elements lay typically 10% from the measured ones, and within 25% four times in five, though small ones can be far off."}, "notes": ["The gradients are for atoms at rest. Vzz is the tensor's principal value of largest size. A coupling is the size of eQVzz/h, for the isotope's tabulated quadrupole moment Q (Stone, IAEA, INDC(NDS)-0833, 2021). A site's number counts its element's sites in the structure's order.", "Our tests had no ²H. Where water or a CH₃, NH₃ or NH₄ group turns, a measured coupling is an average, and can be far smaller."], "caution": "Some of these results are doubtful; see the notes after them.", "values": {"sites": {"C1": {"Vzz_1e21_V_per_m2": 2.4, "asymmetry": 0.3}, "C2": {"Vzz_1e21_V_per_m2": 3.27, "asymmetry": 0.08}, "C3": {"Vzz_1e21_V_per_m2": -2.57, "asymmetry": 0.43}, "C4": {"Vzz_1e21_V_per_m2": -2.73, "asymmetry": 0.94}, "C5": {"Vzz_1e21_V_per_m2": 3.12, "asymmetry": 0.09}, "C6": {"Vzz_1e21_V_per_m2": 2.44, "asymmetry": 0.27}, "C7": {"Vzz_1e21_V_per_m2": 2.45, "asymmetry": 0.6}, "C8": {"Vzz_1e21_V_per_m2": 3.2, "asymmetry": 0.25}, "C9": {"Vzz_1e21_V_per_m2": 3.92, "asymmetry": 0.22}, "H1": {"Vzz_1e21_V_per_m2": 2.8, "asymmetry": 0.09, "isotope": "2H", "quadrupole_coupling_size_MHz": 0.194, "highest_NQR_line_MHz": 0.149}, "H2": {"Vzz_1e21_V_per_m2": 2.88, "asymmetry": 0.06, "isotope": "2H", "quadrupole_coupling_size_MHz": 0.199, "highest_NQR_line_MHz": 0.152}, "H3": {"Vzz_1e21_V_per_m2": 2.82, "asymmetry": 0.06, "isotope": "2H", "quadrupole_coupling_size_MHz": 0.195, "highest_NQR_line_MHz": 0.149}, "H4": {"Vzz_1e21_V_per_m2": 2.87, "asymmetry": 0.06, "isotope": "2H", "quadrupole_coupling_size_MHz": 0.199, "highest_NQR_line_MHz": 0.152}, "H5": {"Vzz_1e21_V_per_m2": 2.82, "asymmetry": 0.06, "isotope": "2H", "quadrupole_coupling_size_MHz": 0.195, "highest_NQR_line_MHz": 0.149}, "H6": {"Vzz_1e21_V_per_m2": 2.71, "asymmetry": 0.07, "isotope": "2H", "quadrupole_coupling_size_MHz": 0.187, "highest_NQR_line_MHz": 0.144}, "S1": {"Vzz_1e21_V_per_m2": 16.7, "asymmetry": 0.56, "Vzz_axis": "at 39° to its shortest bond (to C)", "isotope": "33S", "quadrupole_coupling_size_MHz": 28.0, "highest_NQR_line_MHz": 14.7}, "S2": {"Vzz_1e21_V_per_m2": -19.9, "asymmetry": 0.72, "Vzz_axis": "at 87° to its shortest bond (to C)", "isotope": "33S", "quadrupole_coupling_size_MHz": 33.4, "highest_NQR_line_MHz": 18.1}}}, "structure": {"cell": {"a": 7.356, "b": 7.534, "c": 8.162, "alpha": 84.16, "beta": 67.63, "gamma": 65.37}, "sites": [["C", "2i", 0.2073, 0.0368, 0.2456], ["C", "2i", 0.2239, 0.8599, 0.3204], ["C", "2i", 0.2284, 0.055, 0.0677], ["C", "2i", 0.2477, 0.2527, 0.76], ["C", "2i", 0.2602, 0.6998, 0.2207], ["C", "2i", 0.2664, 0.8947, 0.9646], ["C", "2i", 0.2787, 0.0715, 0.6914], ["C", "2i", 0.281, 0.7179, 0.0453], ["C", "2i", 0.289, 0.9086, 0.7829], ["H", "2i", 0.1768, 0.1621, 0.3232], ["H", "2i", 0.208, 0.8452, 0.4581], ["H", "2i", 0.2712, 0.5629, 0.2819], ["H", "2i", 0.2989, 0.0677, 0.553], ["H", "2i", 0.3092, 0.5961, 0.9651], ["H", "2i", 0.317, 0.7776, 0.7148], ["S", "2i", 0.2065, 0.28, 0.9807], ["S", "2i", 0.2489, 0.4436, 0.637]], "relaxed_in": "r²SCAN+rVV10", "starting_structure": "a measured one from the Crystallography Open Database"}, "ground_state": {"method": "r²SCAN+rVV10", "program": "dft", "energy_above_hull_meV_per_atom": 180, "magnetic_order": "none"}, "notes_on_the_results": {"notes": ["By Löwdin's projections, S1's p orbital along the axis of Vzz holds 0.93 electrons, and the two across it 1.49 each on average; S2's p orbital along the axis of Vzz holds 1.86 electrons, and the two across it 1.28 each on average. These counts move charge from anions to cations, so they compare only between sites with like neighbours, and to about 0.03 electron. In our tests such counts followed large changes of a gradient, but not always those of about 10%.", "Where the asymmetry is near 1, Vzz's sign and axis say little.", "The remaining notes are on the crystal's structure and ground state.", "In our tests on crystals of molecules, so narrow a gap in r²SCAN+rVV10 was typically 25 to 40% narrower than HSE06's, which may itself be too narrow."]}, "run_times": {"this_property": ["r²SCAN+rVV10 single point with electric field gradients (34 atoms, 120 k-points): 15 s on 16 vCPUs (AMD EPYC).", "r²SCAN+rVV10 single point (34 atoms, 120 k-points): 25 s on 16 vCPUs (AMD EPYC).", "Together these used 11 vCPU-minutes."]}}